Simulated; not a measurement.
{"formula": "VMn2Ni9", "space_group": "P4/mmm", "property": "plasma frequency and Fermi velocity", "method": {"name": "r²SCAN", "program": "The DFT code and BoltzTraP2 26.3.1", "known_error": "In our tests on 28 metals, its plasma frequencies missed the measured ones by 13% in the median and were mostly too high, most of all in the magnets Fe and FeSn, at 1.7 and 2.6 times the measured."}, "notes": ["BoltzTraP2 interpolated the bands from 1273 irreducible k-points. The sums over the Fermi surface are at 300 K, without spin–orbit coupling. The plasma frequency is Drude's, unscreened. All electrons are taken to have one mean free path λ, which isn't calculated. Correlations that make electrons heavier are left out.", "These are the figures of the magnetic order that is given, and can change much with that order.", "The remaining notes are on the crystal's structure and ground state.", "r²SCAN can give a metal moments that are too large, or that the real one lacks, and can choose the wrong order."], "caution": "The crystal's structure or ground state is in some doubt; see the notes after the results.", "values": {"plasma_frequency_eV": 2.54, "rms_fermi_velocity_1e5_m_per_s": 2.25, "resistivity_times_mean_free_path_1e-16_ohm_m2": 19.9, "lowest_plasma_frequency_eV": 0.93, "highest_plasma_frequency_eV": 3.04, "resistivity_times_mean_free_path_along_best_axis_1e-16_ohm_m2": 13.7, "resistivity_times_mean_free_path_along_worst_axis_1e-16_ohm_m2": 200}, "structure": {"cell": {"a": 3.537, "c": 10.643}, "sites": [["V", "1a", 0, 0, 0], ["Mn", "2g", 0, 0, 0.3345], ["Ni", "1c", 0.5, 0.5, 0], ["Ni", "2e", 0, 0.5, 0.5], ["Ni", "2h", 0.5, 0.5, 0.3302], ["Ni", "4i", 0, 0.5, 0.1616]], "relaxed_in": "r²SCAN", "starting_structure": "a calculated one from the Alexandria database"}, "ground_state": {"method": "r²SCAN", "program": "dft", "energy_above_hull_meV_per_atom": 9, "magnetic_order": "antiferromagnetic", "kind_of_order_is_decided_in_this_method": false}, "notes_on_the_results": {"notes": ["The plasma frequency is 3.04 eV in the ab plane and 0.93 along c, with a root mean square of 2.54. On their own k-mesh, these sums have 0.54 states per eV and atom at the Fermi level.", "The resistivity times λ is 13.7 × 10⁻¹⁶ Ω m² in the ab plane and 200 along c, with a harmonic mean of 19.9.", "The remaining notes are on the crystal's structure and ground state.", "The magnetic order is undecided, since the lowest states are too close to rank with confidence."]}, "run_times": {"this_property": ["r²SCAN single point with band energies, 21 runs (24 atoms, 392 k-points, spin-polarised): from 51 s (bands at 45 k-points) to 1.8 min (bands at 160 k-points) on 16 vCPUs (AMD EPYC), summing to 30 min.", "BoltzTraP2, band interpolation and Boltzmann transport, 5 runs (24 atoms): from 8 s (38 bands, 100 irreducible k-points) to 27 s (38 bands, 1,273 irreducible k-points) on 4 vCPUs (AMD EPYC), summing to 67 s.", "Together these used 8.1 vCPU-hours."]}}